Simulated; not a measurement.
{"material": "amorphous SiO₂/largely crystalline HfO₂ with an oxide layer of 75% Ta and 25% Ga", "family": "dipole layers between amorphous silica and largely crystalline hafnia", "design": {"dopant": "Ga", "codopant": "Ta", "share": 75}, "added_cations_1e14_per_cm2": {"Ga": 1.81, "Ta": 5.44}, "method": "Learned potentials made this structure. NEP89 quenched the two films, and PET-MAD relaxed them, and then, with every mass set to 25 u, melted the middle of the stack at 5000 K, held it at 3200 K for 4.5 ps, cooled it to 1400 K in 9 ps and then to 100 K, and relaxed it. r²SCAN at 500 eV (PAW, Γ point, dipole correction) then relaxed it for up to 12 steps, towards 0.12 eV/Å. Atoms tagged 0 stayed where the potentials put them, and those tagged 2 moved as one body. The undoped stacks' and crystalline oxides' values were calculated beforehand in the DFT code, with the same PAW files. A threshold shift is the vacuum step of a blank, which is the same stack with a layer of HfO₂, less this stack's.", "check_against_measurements": "This method missed its check: for six elements, differences between mean shifts were 0.32 V off, where 0.25 was allowed and predicting no change gives 0.44. That supports a large change's direction, and not its size. The other quantities are unchecked. No measured shift was compared for Ga.", "limits": "There is no silicon channel, gate metal or fixed charge, and the layer was put at the interface by hand. The potentials have no explicit long-range electrostatics. PET-MAD's energies favour large dipoles more than r²SCAN's do, so it probably exaggerates differences between layers. The slab's free faces can set its gap. The melt's height is fixed by an assumed volume for each oxide, which the added thickness mostly repeats.", "note": "This is one small glass. Its step scatters from glass to glass by 0.6 to 1.2 V, depending on the layer, so only the mean of many is a prediction. A state's shares are as the DFT code divides it among the atoms, and another division would give other shares.", "zero_of_the_shifts": "The blank only adds HfO₂ to HfO₂, which should shift nothing, yet its vacuum step lies 0.26 ± 0.05 V from that of the stack with no layer, for an unknown cause. So the zero of these shifts is unsure by about that much, and those from the blank were mostly more negative than the measured ones. This layer's mean shift is negative from the blank and positive from the stack with no layer, so the calculation doesn't show which way it moves a threshold.", "threshold_shift_of_all_cells_V": {"mean": -0.124, "standard_error": 0.075, "cells": 127, "mean_from_the_stack_with_no_layer": 0.145}, "r2SCAN": {"vacuum_step_hafnia_less_silica_eV": -1.604, "slab_gap_eV": 3.634, "highest_filled_state_shares": {"Si": 0.0, "O": 0.93, "Hf": 0.07, "Ta": 0.0, "Ga": 0.0}, "lowest_empty_state_shares": {"Si": 0.01, "O": 0.35, "Hf": 0.02, "Ta": 0.62, "Ga": 0.0}, "threshold_shift_V": -0.371, "largest_force_left_eV_per_angstrom": 0.102, "dopants": {"Ga": {"effective_coordination_number": 3.83, "oxygen_bond_angstrom": 1.832, "share_of_its_oxygens_on_Si": 0.62, "share_of_its_oxygens_on_Hf": 0.25}, "Ta": {"effective_coordination_number": 4.57, "oxygen_bond_angstrom": 1.91, "share_of_its_oxygens_on_Si": 0.26, "share_of_its_oxygens_on_Hf": 0.43}}, "Si_O_Si_bridges": 42, "oxygens_on_one_Si": 12, "O_O_bonds": 0}, "structure_from_the_learned_potentials": {"cell_angstrom": [10.5, 10.5, 30.0], "elements": "Si Si O O O Si O Si Si O O Si O O Si O O O O O O Si O O Si Si Si Si O O O Si O O O O Si O Si O O O O O Si O O O Si O O Si O Si O O Si O O O Si O Si O O O O O Si O Si O O O O Hf O Hf O Hf O O Hf O Hf Hf O O Hf O O O Hf O Hf O Hf O O O Hf O Hf O Hf Hf O Hf O O O O O O O O O O O O Hf O O O O Hf Hf O O Hf O O O Hf Hf Hf O Hf O O Hf O O O O Ta O O O O O O Ta Ga Ta O O O Ta O O O Ta O O Ta O O Ga O", "tags": "01101100010001111011011010111101100111011111110010010011101000001100010021211111222212222112121221111122111221211121212122121212122221222111221111111111111111111111111111", "positions_angstrom": [[5.265, 9.789, 6.489], [7.644, 5.685, 9.563], [1.635, 7.011, 13.022], [4.364, 3.748, 6.894], [8.59, 4.939, 10.662], [1.263, 5.48, 12.824], [2.082, 4.79, 7.544], [4.171, 7.804, 8.502], [0.012, 1.104, 7.216], [4.525, 0.756, 12.355], [4.382, 6.175, 8.222], [0.307, 8.926, 6.224], [2.952, 1.602, 7.699], [9.425, 0.375, 12.053], [9.448, 9.475, 12.879], [7.001, 1.54, 13.585], [5.242, 4.782, 12.902], [5.263, 8.869, 7.866], [10.14, 2.804, 11.289], [0.372, 7.825, 19.083], [6.665, 4.502, 9.014], [4.556, 8.474, 11.526], [1.787, 2.933, 9.421], [0.81, 10.486, 6.328], [9.739, 0.043, 16.923], [8.231, 9.89, 6.461], [1.961, 8.559, 13.138], [7.509, 8.222, 10.996], [2.752, 4.884, 12.783], [1.547, 1.195, 12.426], [0.596, 0.721, 8.714], [5.646, 1.92, 12.814], [8.515, 6.368, 16.21], [3.448, 6.298, 5.853], [4.139, 8.991, 5.563], [9.027, 9.024, 17.001], [3.047, 1.237, 11.745], [6.063, 2.737, 11.385], [2.056, 1.378, 9.032], [3.14, 9.147, 12.159], [8.855, 8.414, 10.032], [2.362, 8.764, 14.714], [6.891, 6.793, 10.51], [4.655, 2.661, 13.965], [10.061, 4.282, 10.619], [3.357, 2.804, 11.649], [1.498, 8.148, 5.433], [10.365, 4.466, 9.021], [10.436, 1.63, 12.407], [6.758, 9.815, 5.802], [2.825, 8.132, 7.644], [5.681, 3.52, 9.952], [8.307, 6.558, 8.314], [2.994, 7.885, 6.036], [4.023, 7.996, 10.078], [2.853, 0.644, 10.225], [3.964, 4.254, 11.951], [8.932, 0.849, 6.853], [0.53, 9.191, 12.834], [9.318, 9.075, 5.535], [3.603, 5.219, 7.114], [0.397, 2.699, 7.105], [4.455, 2.186, 7.5], [5.073, 0.924, 6.663], [4.527, 4.59, 10.454], [0.574, 5.265, 11.394], [5.297, 2.321, 8.899], [10.45, 8.149, 7.643], [1.056, 3.74, 8.214], [6.089, 9.072, 11.24], [9.045, 8.014, 8.472], [8.076, 9.159, 7.894], [2.21, 5.764, 24.507], [9.018, 7.301, 20.769], [9.206, 5.764, 24.504], [9.047, 8.753, 19.229], [3.397, 0.868, 15.743], [2.156, 3.903, 18.14], [7.471, 7.443, 18.878], [7.162, 0.998, 20.504], [9.199, 2.955, 24.563], [2.204, 0.514, 24.513], [0.457, 1.806, 24.141], [0.46, 0.552, 22.558], [9.582, 3.658, 19.159], [9.212, 9.643, 23.044], [9.21, 0.515, 24.515], [0.456, 3.278, 22.755], [3.958, 7.054, 24.139], [0.663, 6.612, 15.854], [5.049, 10.25, 18.119], [5.707, 8.204, 24.566], [7.42, 5.984, 20.419], [5.703, 0.514, 24.5], [4.167, 6.133, 20.384], [7.465, 0.547, 22.557], [2.208, 4.392, 23.036], [2.578, 5.958, 17.726], [0.672, 4.917, 19.378], [0.902, 2.424, 19.17], [6.5, 0.778, 17.28], [5.947, 9.834, 20.894], [9.203, 4.389, 23.038], [7.444, 5.8, 22.557], [0.277, 6.368, 20.592], [5.169, 3.256, 19.454], [6.842, 2.224, 18.762], [5.7, 4.394, 23.04], [2.21, 2.956, 24.564], [5.831, 7.204, 20.782], [2.208, 8.206, 24.565], [10.008, 2.044, 13.891], [2.314, 8.784, 17.241], [7.51, 10.156, 18.869], [7.462, 8.524, 22.754], [8.585, 1.142, 16.484], [5.703, 5.762, 24.518], [9.062, 2.048, 20.334], [3.946, 0.545, 22.552], [4.05, 7.808, 19.128], [5.708, 9.636, 23.036], [5.7, 2.954, 24.564], [9.179, 4.719, 20.9], [3.959, 8.521, 22.746], [9.278, 9.951, 20.876], [3.952, 1.805, 24.133], [2.224, 8.567, 19.321], [3.955, 3.268, 22.739], [5.794, 4.655, 20.92], [7.457, 7.054, 24.141], [0.46, 8.524, 22.744], [0.462, 5.802, 22.552], [7.45, 3.274, 22.745], [0.272, 0.863, 20.342], [0.46, 7.058, 24.135], [2.209, 9.642, 23.038], [3.962, 5.798, 22.555], [5.826, 8.777, 19.236], [3.312, 4.325, 19.895], [10.234, 0.002, 18.521], [7.453, 1.808, 24.135], [9.213, 8.204, 24.567], [5.53, 2.013, 20.886], [8.47, 3.82, 15.244], [6.858, 7.306, 14.242], [9.822, 5.005, 15.66], [3.842, 2.696, 17.988], [8.964, 9.416, 14.441], [1.885, 10.04, 20.569], [5.86, 2.353, 16.303], [2.646, 3.781, 16.094], [3.741, 6.504, 15.109], [4.062, 2.569, 15.782], [8.38, 2.055, 14.688], [2.355, 7.06, 16.277], [8.053, 4.917, 18.565], [5.978, 5.185, 15.711], [2.243, 7.004, 20.699], [7.68, 8.466, 15.53], [4.75, 7.334, 12.65], [10.492, 4.058, 17.137], [0.285, 4.908, 13.987], [6.771, 5.899, 17.245], [8.375, 8.39, 12.344], [5.487, 5.376, 18.576], [5.305, 6.213, 14.094], [6.244, 7.654, 16.839], [0.506, 0.291, 16.018], [2.142, 10.136, 15.914], [6.628, 9.923, 15.711]]}, "structure_after_r2SCAN": {"cell_angstrom": [10.5, 10.5, 30.0], "elements": "Si Si O O O Si O Si Si O O Si O O Si O O O O O O Si O O Si Si Si Si O O O Si O O O O Si O Si O O O O O Si O O O Si O O Si O Si O O Si O O O Si O Si O O O O O Si O Si O O O O Hf O Hf O Hf O O Hf O Hf Hf O O Hf O O O Hf O Hf O Hf O O O Hf O Hf O Hf Hf O Hf O O O O O O O O O O O O Hf O O O O Hf Hf O O Hf O O O Hf Hf Hf O Hf O O Hf O O O O Ta O O O O O O Ta Ga Ta O O O Ta O O O Ta O O Ta O O Ga O", "tags": "01101100010001111011011010111101100111011111110010010011101000001100010021211111222212222112121221111122111221211121212122121212122221222111221111111111111111111111111111", "positions_angstrom": [[5.265, 9.789, 6.489], [7.633, 5.707, 9.573], [2.07, 7.101, 12.828], [4.364, 3.748, 6.894], [8.592, 4.97, 10.673], [1.35, 5.676, 12.672], [2.082, 4.79, 7.544], [4.171, 7.804, 8.502], [0.012, 1.104, 7.216], [4.71, 0.816, 12.366], [4.382, 6.175, 8.222], [0.307, 8.926, 6.224], [2.952, 1.602, 7.699], [9.633, 0.581, 12.086], [9.559, 9.594, 12.709], [7.174, 1.733, 13.526], [5.161, 5.054, 12.825], [5.263, 8.869, 7.866], [10.362, 3.004, 11.357], [0.706, 8.196, 18.93], [6.665, 4.502, 9.014], [4.626, 8.675, 11.399], [1.798, 2.934, 9.411], [0.81, 10.486, 6.328], [9.993, 0.361, 16.788], [8.231, 9.89, 6.461], [2.019, 8.693, 12.911], [7.501, 8.365, 10.882], [2.631, 4.726, 12.675], [1.711, 1.238, 12.51], [0.596, 0.721, 8.714], [5.793, 2.042, 12.766], [8.728, 6.657, 16.136], [3.448, 6.298, 5.853], [4.139, 8.991, 5.563], [9.325, 9.327, 16.883], [3.19, 1.207, 11.742], [6.176, 2.846, 11.347], [2.056, 1.378, 9.032], [3.215, 9.396, 12.014], [8.92, 8.428, 10.023], [2.32, 9.015, 14.486], [6.929, 6.87, 10.514], [4.807, 2.869, 13.842], [10.112, 4.429, 10.623], [3.513, 2.77, 11.569], [1.498, 8.148, 5.433], [10.365, 4.466, 9.021], [10.641, 1.819, 12.457], [6.758, 9.815, 5.802], [2.825, 8.132, 7.644], [5.674, 3.545, 9.926], [8.307, 6.558, 8.314], [2.994, 7.885, 6.036], [4.003, 7.985, 10.077], [2.888, 0.666, 10.214], [3.971, 4.27, 11.926], [8.932, 0.849, 6.853], [0.539, 9.025, 12.401], [9.318, 9.075, 5.535], [3.603, 5.219, 7.114], [0.397, 2.699, 7.105], [4.455, 2.186, 7.5], [5.073, 0.924, 6.663], [4.521, 4.612, 10.419], [0.567, 5.567, 11.272], [5.297, 2.321, 8.899], [10.45, 8.149, 7.643], [1.056, 3.74, 8.214], [6.097, 9.25, 10.9], [9.045, 8.014, 8.472], [8.076, 9.159, 7.894], [2.572, 6.16, 24.357], [9.372, 7.679, 20.641], [9.568, 6.16, 24.354], [9.375, 9.102, 19.092], [3.603, 1.132, 15.662], [2.461, 4.242, 18.045], [7.808, 7.791, 18.755], [7.511, 1.345, 20.35], [9.561, 3.351, 24.413], [2.566, 0.91, 24.363], [0.819, 2.202, 23.991], [0.823, 0.948, 22.408], [9.877, 4.027, 19.021], [9.574, 10.039, 22.894], [9.572, 0.911, 24.365], [0.818, 3.674, 22.605], [4.32, 7.45, 23.99], [0.867, 6.831, 15.775], [5.32, 10.551, 17.998], [6.069, 8.6, 24.417], [7.77, 6.361, 20.293], [6.065, 0.909, 24.35], [4.478, 6.489, 20.225], [7.827, 0.943, 22.407], [2.57, 4.787, 22.886], [2.86, 6.305, 17.623], [0.97, 5.289, 19.209], [1.235, 2.794, 19.059], [6.758, 1.053, 17.137], [6.298, 10.194, 20.755], [9.565, 4.785, 22.888], [7.806, 6.196, 22.408], [0.627, 6.744, 20.434], [5.465, 3.572, 19.387], [7.073, 2.528, 18.611], [6.063, 4.79, 22.89], [2.572, 3.352, 24.414], [6.148, 7.552, 20.638], [2.57, 8.602, 24.416], [10.188, 2.318, 13.902], [2.566, 9.105, 17.049], [7.818, 10.487, 18.716], [7.824, 8.92, 22.605], [8.813, 1.431, 16.372], [6.065, 6.158, 24.368], [9.38, 2.412, 20.17], [4.308, 0.941, 22.402], [4.37, 8.159, 18.978], [6.07, 10.031, 22.886], [6.062, 3.35, 24.414], [9.527, 5.105, 20.759], [4.321, 8.916, 22.597], [9.607, 10.336, 20.726], [4.315, 2.2, 23.984], [2.56, 8.942, 19.147], [4.317, 3.664, 22.589], [6.145, 5.018, 20.766], [7.819, 7.449, 23.992], [0.823, 8.92, 22.595], [0.824, 6.197, 22.403], [7.812, 3.67, 22.595], [0.603, 1.225, 20.187], [0.822, 7.454, 23.986], [2.571, 10.038, 22.888], [4.324, 6.193, 22.406], [6.155, 9.102, 19.117], [3.6, 4.658, 19.826], [10.53, 0.373, 18.367], [7.815, 2.204, 23.986], [9.575, 8.6, 24.417], [5.915, 2.377, 20.827], [8.6, 4.107, 15.181], [7.102, 7.475, 14.185], [9.981, 5.277, 15.562], [4.146, 3.034, 17.876], [9.316, 9.427, 14.313], [2.223, 10.421, 20.382], [6.097, 2.592, 16.123], [2.888, 4.084, 16.006], [3.956, 6.851, 15.01], [4.274, 2.833, 15.698], [8.521, 2.348, 14.616], [2.544, 7.358, 16.159], [8.268, 5.212, 18.474], [6.115, 5.413, 15.617], [2.573, 7.397, 20.545], [7.968, 8.654, 15.437], [4.972, 7.704, 12.631], [10.692, 4.329, 17.02], [0.309, 5.267, 13.842], [6.954, 6.146, 17.119], [8.236, 8.796, 12.243], [5.677, 5.701, 18.447], [5.48, 6.471, 13.988], [6.469, 7.903, 16.759], [0.721, 0.612, 15.837], [2.323, 10.406, 15.672], [6.955, 10.144, 15.597]]}, "run_times": ["melt and quench of 2 cells with the learned potential PET-MAD, 64 runs (170 atoms): 2,412 to 5,219 s each on 4 vCPUs (AMD EPYC, Intel Xeon).", "r²SCAN relaxation, 128 runs (170 atoms): 120 to 754 s each on 16 vCPUs (AMD EPYC, Intel Xeon).", "HSE06 single point, 4 runs (170 atoms): 473 to 785 s each on 16 vCPUs (AMD EPYC, Intel Xeon)."]}